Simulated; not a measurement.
{"formula": "K2PuBr5", "space_group": "Pnma", "property": "electric field gradients and quadrupole couplings", "method": {"name": "r²SCAN+U (U = 1 eV on Pu)", "program": "dft", "known_error": "In our tests on 74 crystals, none a known magnet or with a U, 83 quadrupole couplings lay typically 10% from the measured ones, but small ones can be far off, and in four salts with nearly degenerate d orbitals Fe's Mössbauer splittings were mostly 1.6 to 3 times too large."}, "notes": ["The gradients are for atoms at rest. Vzz is the tensor's principal value of largest size. A coupling is the size of eQVzz/h, for the isotope's tabulated quadrupole moment Q (Stone, IAEA, INDC(NDS)-0833, 2021). A site's number counts its element's sites in the structure's order.", "Spin–orbit coupling is left out, which can move the gradients at and beside Pu. In our tests it moved some heavy elements' by next to nothing, and Bi's in Bi₂Se₃ by over half.", "The gradients are those of the magnetic state, whose order, uneven filling of the orbitals or slight distortion can give a site a gradient or an asymmetry that the structure's symmetry forbids. Where it makes a site's atoms differ, the largest is given. An NQR line leaves out the hyperfine field of that order, which would split it.", "The remaining notes are on the crystal's structure and ground state.", "With spin–orbit coupling a gap in r²SCAN+U is usually too narrow, so it needn't be nearer the real one than the gap without.", "r²SCAN+U can choose the wrong magnetic order, or give one to a crystal that really has none."], "caution": "Some of these results are doubtful; see the notes after them.", "values": {"sites": {"K": {"Vzz_1e21_V_per_m2": 0.73, "asymmetry": 0.95, "isotope": "39K", "quadrupole_coupling_size_MHz": 1.07, "highest_NQR_line_MHz": 0.607}, "Pu": {"Vzz_1e21_V_per_m2": null}, "Br1": {"Vzz_1e21_V_per_m2": 9.32, "asymmetry": 0.08, "Vzz_axis": "along c (towards a neighbouring Pu)", "isotope": "79Br", "quadrupole_coupling_size_MHz": 69.6, "highest_NQR_line_MHz": 34.8}, "Br2": {"Vzz_1e21_V_per_m2": 8.09, "asymmetry": 0.1, "Vzz_axis": "towards a neighbouring Pu", "isotope": "79Br", "quadrupole_coupling_size_MHz": 60.4, "highest_NQR_line_MHz": 30.2}, "Br3": {"Vzz_1e21_V_per_m2": 8.28, "asymmetry": 0.79, "Vzz_axis": "towards a neighbouring Pu", "isotope": "79Br", "quadrupole_coupling_size_MHz": 61.8, "highest_NQR_line_MHz": 33.9}, "Br4": {"Vzz_1e21_V_per_m2": -7.99, "asymmetry": 0.7, "Vzz_axis": "at 86° to its shortest bond (to Pu)", "isotope": "79Br", "quadrupole_coupling_size_MHz": 59.7, "highest_NQR_line_MHz": 32.2}}}, "structure": {"cell": {"a": 13.375, "b": 9.222, "c": 8.426}, "sites": [["K", "8d", 0.1707, 0.0053, 0.0578], ["Pu", "4c", 0.0034, 0.25, 0.5716], ["Br", "4c", 0.0071, 0.25, 0.927], ["Br", "4c", 0.1834, 0.25, 0.3759], ["Br", "4c", 0.293, 0.25, 0.8383], ["Br", "8d", 0.0776, 0.5424, 0.6696]], "relaxed_in": "r²SCAN+U (U = 1 eV on Pu)", "starting_structure": "a calculated one from the Alexandria database"}, "ground_state": {"method": "r²SCAN+U", "program": "dft", "energy_above_hull_meV_per_atom": 0, "magnetic_order": "ferromagnetic", "kind_of_order_is_decided_in_this_method": false}, "notes_on_the_results": {"notes": ["In 10²¹ V/m², Vzz comes out as −13.8 (asymmetry 0.20) at Pu. That isn't given as a value, since the f shell may be partly filled, and this calculation can't be relied on for which of its orbitals are filled.", "By Löwdin's projections, Br1's p orbital along the axis of Vzz holds 1.79 electrons, and the two across it 1.90 each on average; Br2's p orbital along the axis of Vzz holds 1.79 electrons, and the two across it 1.88 each on average; Br3's p orbital along the axis of Vzz holds 1.78 electrons, and the two across it 1.89 each on average. These counts move charge from anions to cations, so they compare only between sites with like neighbours, and to about 0.03 electron. In our tests an imbalance of under 0.2 electron followed the gradient poorly.", "Where the asymmetry is near 1, Vzz's sign and axis say little.", "The remaining notes are on the crystal's structure and ground state.", "The ground state's moments on plutonium are the spins alone, without the orbital moments that spin–orbit coupling brings. The real moments on plutonium, and their order, may be quite different, or they may vanish.", "The magnetic order is undecided, since the lowest states are too close to rank with confidence.", "The electrons with a U may settle in several states, and this is the lowest that a search found in this cell.", "The ground state's band edges weren't searched for again with spin–orbit coupling, so its gap with that may be too wide."]}, "run_times": {"this_property": ["r²SCAN+U single point with electric field gradients (32 atoms, 54 k-points, spin-polarised): 2.9 min on 16 vCPUs (Intel Xeon).", "r²SCAN+U single point (32 atoms, 54 k-points, spin-polarised): 2.8 min on 16 vCPUs (Intel Xeon).", "Together these used 92 vCPU-minutes."]}}